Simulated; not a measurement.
{"formula": "Ba4CaS5", "space_group": "R-3m", "property": "dielectric response", "method": {"name": "r²SCAN perturbation theory for the field, and r²SCAN+rVV10 finite displacements for the vibrations, at 0 K", "program": "dft", "known_error": "In our tests against measurements, in r²SCAN, electronic permittivities of main-group and closed-shell compounds were typically 4% too high (65 crystals), and static ones under 20 were 4% off (85, mostly measured at room temperature)."}, "notes": ["The indices and the reflectance, at normal incidence, hold well below the gap and above the vibrations, and the polarisability is by Clausius and Mossotti's relation. A single permittivity is a mean over directions, and the single index and the reflectance follow from the mean electronic permittivity. The principal indices are listed lowest first, and the birefringence is their spread.", "Tensors have x along a and y in the plane of a and b, and a Born tensor is that of the atom at its site's listed position, with a row for each direction of the field. An element's sites are numbered in the structure's order.", "The listed frequencies are harmonic, at Γ and transverse, with each degenerate set given once. Stability away from Γ wasn't calculated.", "The remaining notes are on the crystal's structure and ground state.", "The gap in r²SCAN+rVV10 is typically 20 to 30% too narrow, by our tests."], "structure": {"cell": {"a": 4.413, "c": 54.338}, "sites": [["Ba", "6c", 0, 0, 0.2014], ["Ba", "6c", 0, 0, 0.3959], ["Ca", "3a", 0, 0, 0], ["S", "3b", 0, 0, 0.5], ["S", "6c", 0, 0, 0.0973], ["S", "6c", 0, 0, 0.3054]], "relaxed_in": "r²SCAN+rVV10", "starting_structure": "a calculated one from the Alexandria database"}, "values": {"static_permittivity": 12.5, "electronic_permittivity": 4.5, "ionic_permittivity": 8.03, "refractive_index": 2.12, "principal_refractive_indices": [2.118, 2.118, 2.127], "birefringence": 0.008, "reflectance_below_the_gap": 0.129, "electronic_polarisability_Å3_per_formula_unit": 39.3, "static_permittivity_tensor": [[12.5, 0, 0], [0, 12.5, 0], [0, 0, 12.5]], "electronic_permittivity_tensor": [[4.49, 0, 0], [0, 4.49, 0], [0, 0, 4.52]], "born_charges_e": [{"site": "Ba1", "mean": 2.57, "tensor": [[2.54, 0, 0], [0, 2.54, 0], [0, 0, 2.65]]}, {"site": "Ba2", "mean": 2.58, "tensor": [[2.54, 0, 0], [0, 2.54, 0], [0, 0, 2.65]]}, {"site": "Ca", "mean": 2.37, "tensor": [[2.48, 0, 0], [0, 2.48, 0], [0, 0, 2.16]]}, {"site": "S1", "mean": -2.57, "tensor": [[-2.54, 0, 0], [0, -2.54, 0], [0, 0, -2.65]]}, {"site": "S2", "mean": -2.57, "tensor": [[-2.54, 0, 0], [0, -2.54, 0], [0, 0, -2.65]]}, {"site": "S3", "mean": -2.48, "tensor": [[-2.51, 0, 0], [0, -2.51, 0], [0, 0, -2.41]]}], "infrared_active_frequencies_cm-1": [54, 85, 101, 152, 160, 171, 178, 182, 248, 279], "permittivity_that_each_adds": [0.0, 0.02, 0.05, 1.65, 4.08, 0.4, 0.83, 0.98, 0.0, 0.01], "other_optical_frequencies_cm-1": [48, 74, 75, 132, 165, 176, 241, 261], "highest_polar_longitudinal_frequency_cm-1": 287}, "ground_state": {"method": "r²SCAN+rVV10", "program": "dft", "energy_above_hull_meV_per_atom": 33, "magnetic_order": "none"}, "notes_on_the_results": {"notes": ["Of the 8.03 that the ions add to the mean permittivity, 4.08 comes from the vibration at 160 cm⁻¹ (kinetic energy 82% S and 16% Ba), 1.65 from that at 152 cm⁻¹ (59% S and 34% Ba) and 0.98 from that at 182 cm⁻¹ (47% S, 40% Ca and 13% Ba). The polar vibrations' mean frequency, weighted by what each adds and taken over inverse squares, is 163 cm⁻¹.", "The lowest optical vibration's kinetic energy is 88% Ba and 12% S, and the highest one's 60% S and 36% Ca.", "The structure's symmetry forbids piezoelectricity."]}, "run_times": {"this_property": ["r²SCAN+rVV10 finite-difference Γ-point phonons with their ground state (10 atoms, 64 k-points): 40 s on 16 vCPUs (Intel Xeon).", "r²SCAN DFPT permittivity and Born charges with their ground state (10 atoms, 64 k-points, further k-points of its own for the field's response): 22 s on 16 vCPUs (Intel Xeon).", "Together these used 17 vCPU-minutes."]}}